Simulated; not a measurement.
{"formula": "C10H5ClO3", "space_group": "P-1", "property": "band gap", "method": {"name": "HSE06, without phonons or spin–orbit coupling, but for the values that name the coupling", "program": "dft", "known_error": ""}, "notes": ["HSE06's band edges were sought on its k-mesh, at points where the ground state's bands lie at or near their edges, and where its own levels pointed to a narrower gap. So a place that symmetry doesn't fix is usually taken from those bands, and is only rough.", "Coordinates of k are in the reciprocal axes of the conventional cell."], "values": {"band_gap_eV": 3.86, "gap_type": "indirect", "valence_top_at": "near k = (0.33, 0.19, −0.4)", "conduction_bottom_at": "Γ", "least_direct_gap_eV": 3.93, "least_direct_gap_at": "zone-boundary point k = (0, 0.5, 0)", "band_gap_with_spin_orbit_eV": 3.86}, "structure": {"cell": {"a": 3.769, "b": 5.826, "c": 18.275, "alpha": 85.66, "beta": 88.2, "gamma": 85.41}, "sites": [["C", "2i", 0.0124, 0.2396, 0.201], ["C", "2i", 0.0347, 0.3062, 0.3344], ["C", "2i", 0.0825, 0.1988, 0.0644], ["C", "2i", 0.1076, 0.3753, 0.2608], ["C", "2i", 0.1233, 0.437, 0.3899], ["C", "2i", 0.1358, 0.3263, 0.1287], ["C", "2i", 0.2728, 0.5802, 0.2452], ["C", "2i", 0.2823, 0.6428, 0.3713], ["C", "2i", 0.2998, 0.5269, 0.1201], ["C", "2i", 0.3596, 0.7188, 0.2996], ["H", "2i", 0.0794, 0.9503, 0.9255], ["H", "2i", 0.0944, 0.8524, 0.6533], ["H", "2i", 0.0697, 0.3828, 0.4468], ["H", "2i", 0.3938, 0.6004, 0.0675], ["H", "2i", 0.4924, 0.8745, 0.2848], ["O", "2i", 0.1602, 0.9313, 0.7884], ["O", "2i", 0.2069, 0.2485, 0.0033], ["O", "2i", 0.3639, 0.6549, 0.1746], ["Cl", "2i", 0.3944, 0.8066, 0.4415]], "relaxed_in": "r²SCAN+rVV10", "starting_structure": "a measured one from the Crystallography Open Database"}, "ground_state": {"method": "r²SCAN+rVV10", "program": "dft", "energy_above_hull_meV_per_atom": 306, "band_gap_eV": 2.55, "magnetic_order": "none"}, "notes_on_the_results": {"notes": ["Spin–orbit coupling doesn't change the gap in r²SCAN on this structure, and so is taken not to change HSE06's."]}, "run_times": {"this_property": ["HSE06 single point with band energies (38 atoms, 24 k-points, bands at 5 k-points): 31 s on 16 vCPUs (Intel Xeon).", "r²SCAN single point, 2 runs (38 atoms): 12 s (24 k-points) and 18 s (100 k-points) on 16 vCPUs (Intel Xeon).", "r²SCAN single point with band energies, 2 runs (38 atoms, 24 k-points): 10 s (bands at 29 k-points) and 25 s (bands at 77 k-points) on 16 vCPUs (Intel Xeon).", "r²SCAN+SOC single point with band energies (38 atoms, 24 k-points, with a search for the band edges over many further k-points): 37 s on 16 vCPUs (Intel Xeon).", "Together these used 35 vCPU-minutes.", "Of these, the runs added for a study of the band edges with spin–orbit coupling (methods run: r²SCAN, r²SCAN+SOC) used 27 vCPU-minutes.", "A calculation may also rest on runs that weren't added for it."]}}